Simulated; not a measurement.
{"formula": "Mg(OH)2", "space_group": "P-3m1", "property": "relaxed structure and ground state", "method": {"name": "MS2", "program": "VASP 6.6.1", "in_general": "The crystal is relaxed with density functional theory in VASP, a plane-wave PAW code, using MS2, a meta-GGA functional, with spin. DFT starts from a learned potential's guess (PET-MAD or PET-OMat) where that lies near the starting structure, and from the starting structure too where the guess goes far. A few collinear magnetic orders are tried wherever a moment survives, and the relaxation keeps the starting symmetry unless such an order lowers it. All this is at 0 K, for perfectly ordered crystals, without zero-point energy, spin–orbit coupling, a Hubbard U or long-range dispersion forces. VASP gives the energies, forces and stresses, and our own optimiser moves the atoms and the cell, with the stress corrected for the finite cutoff. In our tests, runs on one structure settled in states up to 0.17 eV per atom apart, and volumes were up to 8% too small."}, "structure": {"cell": {"a": 3.143, "c": 4.678}, "sites": [["Mg", "1a", 0, 0, 0], ["O", "2d", "1/3", "2/3", 0.2204], ["H", "2d", "1/3", "2/3", 0.4259]], "relaxed_in": "MS2", "starting_structure": "a measured one from the Crystallography Open Database", "before_relaxation": {"space_group": "P-3m1", "cell": {"a": 3.142, "c": 4.766}, "sites": [["Mg", "1a", 0, 0, 0], ["O", "2d", "1/3", "2/3", 0.2216], ["H", "2d", "1/3", "2/3", 0.4303]]}}, "values": {"volume_Å3_per_atom": 8.0, "density_g_per_cm3": 2.42, "formation_energy_eV_per_atom": -1.755, "band_gap_eV": 4.87, "least_direct_gap_eV": 4.87, "magnetic_order": "none"}, "measured": ["Measured at an unlisted temperature: a = 3.142 Å and c = 4.766 Å (Neues Jahrbuch für Mineralogie. Monatshefte, page 137, 1967; COD 1000054). The relaxed volume is 1.8% smaller. In the measured cell, the relaxed fractional coordinates put every atom within 0.03 Å of its measured place."], "notes_on_the_results": {"notes": ["Relaxed Mg(OH)₂: space group P-3m1, 5 atoms in the primitive cell, 8.00 Å³ per atom, 2.42 g/cm³", "Neighbours: Mg has 6 O at 2.09 Å [MgO₆ octahedron, angles 82 to 98°]. O has 1 H at 0.96 Å and 3 Mg at 2.09 Å. H has 1 O at 0.96 Å, and faces 3 O at 2.46 Å (O–H···O 132°). The shortest Mg–Mg distance is 3.14 Å.", "The strongest bonds, judged by their lengths, form layers, and the shortest contact between those is H–H at 1.94 Å. Between atoms other than H it is O–O at 3.18 Å.", "Formation energy: −1.755 eV per atom, from hcp Mg (space group P6_3/mmc), O₂ molecules and H₂ molecules.", "Magnetism: no moments survive from a start with parallel spins.", "Band gap (MS2): 4.87 eV, direct, at Γ."]}, "run_times": {"this_calculation": ["VASP, MS2 single point (5 atoms, 144 k-points, spin-polarised, light settings): 28 s on 4 vCPUs (Intel Xeon).", "The learned potential PET-OMat, finite-difference Hessian to precondition DFT's relaxation, 2 runs (5 atoms): 9 to 11 s each on 4 vCPUs.", "VASP, MS2 relaxation, 2 runs (5 atoms, 3 steps): 47 s (144 k-points) and 69 s (700 k-points) on 4 vCPUs (Intel Xeon).", "VASP, MS2 single point with band energies (5 atoms, 245 k-points, bands at 196 k-points): 68 s on 4 vCPUs (Intel Xeon).", "Together these used 15 vCPU-minutes."]}}